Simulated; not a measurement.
{"formula": "LuCo3B2", "space_group": "P6/mmm", "property": "sound speeds, the Debye temperature, and rough estimates of the thermal conductivity", "method": {"name": "Christoffel's equation for sound, starting from the crystal as relaxed in revPBE+D3", "program": "dft", "run_in": "revPBE+D3", "by_quantity": ["Debye temperature, longitudinal speed of sound, transverse speed of sound: revPBE+D3, from the elastic constants"], "in_general": "The elastic constants, from strained cells in the ground state's own method, give the speeds and the Debye temperature. Cahill's model gives the conductivity of a glass, and Slack's formula a rough one for the crystal, with no scattering calculated and the anharmonicity guessed from Poisson's ratio. In our test on 51 measured crystals, with r²SCAN's elastic constants, Slack's was typically off by a factor of 2.6, either way. The ground state's own program gives the stresses. Our own scripts fit the elastic constants to them, and apply the published formulas."}, "structure": {"cell": {"a": 4.894, "c": 2.968}, "sites": [["Lu", "1a", 0, 0, 0], ["Co", "3g", 0.5, 0, 0.5], ["B", "2c", "1/3", "2/3", 0]], "relaxed_in": "revPBE+D3", "starting_structure": "a measured one from the Crystallography Open Database"}, "values": {"longitudinal_sound_speed_of_a_polycrystal_in_km/s": 6.52, "shear_sound_speed_of_a_polycrystal_in_km/s": 3.81, "Debye_mean_of_the_sound_speeds_in_km/s": 4.21, "highest_sound_speed_in_any_direction_in_km/s": 6.67, "lowest_sound_speed_in_any_direction_in_km/s": 3.34, "acoustic_impedance_of_a_polycrystal_in_MRayl": 65.6, "Debye_temperature_from_the_elastic_constants_in_K": 577, "least_lattice_thermal_conductivity_at_300_K_by_Cahill's_model_in_W/(m_K)": 1.35, "lattice_thermal_conductivity_at_300_K_by_Slack's_formula_in_W/(m_K)": null}, "notes_on_the_results": {"notes": ["Sound, from the elastic constants by the DFT code's revPBE+D3: in a polycrystal 6.52 km/s lengthwise and 3.81 in shear, from a bulk modulus of 233 GPa, a shear modulus of 146 GPa and a density of 10.07 g/cm³. Its acoustic impedance is 65.6 MRayl.", "The three waves' speeds in km/s are 6.55, 4.04 and 3.98 along a; 5.97, 3.98 and 3.98 along c. Over all directions they range from 3.34 to 6.67.", "Debye temperature: 577 K, from a mean speed of 4.21 km/s, which is over the single crystal's directions and weights the slowest waves most.", "Cahill's model gives 1.35 W/(m K) at 300 K for the conductivity that its lattice would have as a glass, which is roughly the least that it could have.", "In revPBE+D3 it is a metal, whose electrons carry and scatter heat, so Slack's estimate is left out."]}, "run_times": {"this_calculation": ["revPBE+D3 relaxation in a fixed cell for the elastic constants, 4 runs (6 atoms, 4,508 k-points): from 3 s (1 step) to 2.5 min (3 steps) on 16 vCPUs, summing to 3.4 min."]}}